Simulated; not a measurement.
{"formula": "AgGaP2Se6", "space_group": "P-31c", "property": "point defect", "of": {"defect": "Sb on Se's site"}, "method": {"name": "r²SCAN+rVV10 supercell at one k-point, searched from several starting structures in PBEsol, corrected for its size, and set against HSE06's band edges", "program": "VASP 6.6.1, with our DFT code for the band edges and the permittivity, and pydefect 0.10.1 for the correction", "known_error": "Twenty-four acceptors' levels were 0.26 eV from measured ones on average, and mostly too deep; formation energies were 0.5 eV off for Schottky and Frenkel pairs, nearly all in halides, and a like calculation of neutral oxygen vacancies was 0.8 eV off."}, "notes": ["Charges from +1 to −1 were calculated, in a supercell of 60 atoms whose images lie 11.0 Å apart. There, at one mean-value k-point, away from Γ, VASP relaxed nine defect structures with PBEsol, and then, with r²SCAN+rVV10, the best at each charge that the defect held. A relaxation stops, often at its first step in the second functional, once it is predicted to gain under 4 meV more in the first or 8 meV in the second, and that gain is counted. One that runs out of steps may have up to 50 meV left. The size correction (after Kumagai and Oba) uses a static permittivity of 6.4 to 18.6 by axis.", "Only the nearest neighbours are listed, so longer bonds may be left out.", "The remaining notes are on the crystal's structure and ground state.", "A real form can lie above another if it is made at high pressure or temperature. DFT can also misrank two forms, as r²SCAN puts rutile above anatase, and hcp Co above bcc.", "r²SCAN+rVV10 puts Cu's and Ag's filled d levels too high, so such a compound's gap is typically 0.6 to 1.1 eV too narrow, and can close."], "caution": "The crystal's structure or ground state is in some doubt; see the notes after the results.", "structure": {"cell": {"a": 6.372, "c": 13.404}, "sites": [["Ag", "2c", "1/3", "2/3", 0.25], ["Ga", "2a", 0, 0, 0.25], ["P", "4f", "1/3", "2/3", 0.6665], ["Se", "12i", 0.0171, 0.32, 0.6222]], "relaxed_in": "r²SCAN+rVV10", "starting_structure": "a measured one from the Crystallography Open Database"}, "values": {"host_band_gap_eV": 1.36, "stable_charges": [1, 0, -1], "transition_levels": [{"charges": "+1/0", "above_valence_band_eV": 0.39, "below_conduction_band_eV": 0.97}, {"charges": "0/-1", "above_valence_band_eV": 1.06, "below_conduction_band_eV": 0.3}], "formation_energy_with_fermi_level_at_valence_band_top_eV": {"+1": 1.21, "0": 1.6, "-1": 2.66}, "formation_energy_with_fermi_level_in_mid_gap_eV": 1.6, "growth_for_these_energies": {"favours_the_defect": "most", "chemical_potentials_from_elements_at_0_K_eV": {"Sb": -0.6, "Se": -0.17}, "in_equilibrium_with": ["elemental P", "solid Ga₂Se₃ from the Materials Project", "solid AgGaSe₂ from the Materials Project", "solid AgSbP₂Se₆ from our own calculations"]}, "unpaired_electrons": {"+1": 0, "0": 1, "-1": 0}, "capture_of_a_carrier": {"charge_before": -1, "captures": "hole", "zero_phonon_line_eV": 1.06, "relaxation_energy_eV": 0.48, "mean_phonon_energy_meV": 11, "huang_rhys_factor": 43.8, "classical_barrier_to_nonradiative_capture_eV": 0.18, "emission_peak_if_radiative_eV": 0.58, "emission_width_at_300_K_eV": 0.37}}, "ground_state": {"method": "r²SCAN+rVV10", "program": "our DFT code", "energy_above_hull_meV_per_atom": 6, "magnetic_order": "none"}, "notes_on_the_results": {"notes": ["Aligned by the mean electrostatic potential, HSE06's valence-band top lies 0.36 eV below r²SCAN+rVV10's, and its conduction-band bottom 0.22 eV above r²SCAN+rVV10's, whose gap is 0.78 eV with the supercell's settings. Unless it is said below, a deep level stays put while those edges move, so its depth changes by that edge's shift.", "At a charge of −1, it has 1 P at 2.57 Å, 1 Ga at 2.69 Å, 1 Se at 2.80 Å and 1 Ag at 2.96 Å, where Se had 1 P at 2.20 Å, 1 Ga at 2.62 Å and 1 Ag at 2.85 Å, and lies 0.3 Å off the site. At a charge of 0, with one unpaired electron and 55% of the atoms' spin on one Sb and one Ag, it has 1 P at 2.59 Å, 1 Se at 2.63 Å and 1 Ag at 2.86 Å, where Se had 1 P at 2.20 Å, 1 Ga at 2.62 Å and 1 Ag at 2.85 Å (of which 1 Ga is now 3.41 Å away), and lies 0.4 Å off the site, and one Se atom has moved 1.0 Å towards the defect's site. At a charge of +1, it has 1 P at 2.63 Å, 1 Ga at 2.67 Å, 1 Ag at 2.79 Å and 1 Se at 3.19 Å, where Se had 1 P at 2.20 Å, 1 Ga at 2.62 Å and 1 Ag at 2.85 Å, and lies 0.4 Å off the site.", "At a charge of −1 the defect can capture a hole from the valence-band top, which frees 1.06 eV. The atoms then move, by 9.0 amu^½ Å in mass-weighted distance, and give 0.48 eV to phonons, so the emission peaks at 0.58 eV. Of that relaxation, 0.08 eV is the correction for the cell's size, mostly for the ions' polarisation beyond it. The motion and its forces are only those within the cell. By the forces that set off that motion, the phonons' mean energy is 11 meV, and so the Huang–Rhys factor is 44. That makes the band 0.17 eV wide at half its height in the cold, and 0.37 eV at 300 K. The two states' parabolas cross 0.18 eV up, which is the classical barrier to capture without light. Any error in HSE06's gap passes into these energies. Stiff modes rule the phonons' mean energy, so the Huang–Rhys factor is a lower bound. In our tests in GaN, this method's emission peaks were 0.15 to 0.9 eV too low.", "The remaining notes are on the crystal's structure and ground state.", "The crystal lies 6 meV per atom above another structure of this formula, a measured one (COD 1509346) in space group Pbca."]}, "run_times": {"this_property": ["Our DFT code, r²SCAN single point, 2 runs (20 atoms): 14 s (32 k-points) and 25 s (108 k-points) on 4 vCPUs (AMD EPYC).", "Our DFT code, r²SCAN single point with band energies, 3 runs (20 atoms, 75 k-points): from 13 s (bands at 33 k-points) to 18 s (bands at 54 k-points) on 16 vCPUs (AMD EPYC), summing to 44 s.", "Our DFT code, HSE06 single point with band energies (20 atoms, 48 k-points, bands at 2 k-points): 2.4 min on 32 vCPUs (AMD EPYC).", "Our DFT code, r²SCAN single point with band energies (20 atoms, 48 k-points, bands at 4 k-points): 22 s on 4 vCPUs (AMD EPYC).", "Our DFT code, r²SCAN DFPT Γ-point phonons, permittivity and Born charges with their ground state (20 atoms, 75 k-points, 147-point k-mesh for the density and further k-points of its own for the field's response): 2.8 min on 16 vCPUs (AMD EPYC).", "pydefect, finite-size charge corrections, 22 runs: 2 to 3 s each on 4 vCPUs, summing to 48 s.", "Its runs, timed or not, include those on the perfect crystal, and any on an element, but not those behind its hull of competing phases."]}}